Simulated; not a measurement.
{"formula": "Cs2TlSn2Br7", "space_group": "I4/mmm", "property": "relaxed structure and formation energy", "method": {"name": "r²SCAN+rVV10", "program": "our DFT code"}, "notes": ["A learned potential took the relaxation's first steps, and DFT finished it. No distortion of lower symmetry was looked for, except any that an order of spins or orbitals brings, so the crystal may be unstable against one.", "The values with spin–orbit coupling rest on a further run, with no atom moved. All the others leave it out. In our tests on six compounds, our DFT code and VASP differed by 0.01 eV per atom on average in the coupling's effect on the formation energy.", "The hull is built from a list of measured and predicted phases of these elements, in the same method. Most of those were relaxed by a learned potential and then loosely by DFT, which in a few left the potential's cell as it was.", "Without spin–orbit coupling, which lowers free atoms of Tl, Pb, Bi and Po, the cohesive energy is too high.", "A label such as Br1 counts that element's sites, in the structure's order.", "The formation energy is relative to bcc Cs, hcp Tl, grey Sn and solid Br₂.", "Our list of phases has no other structure of this formula, so none was compared.", "Without spin–orbit coupling, the gap in r²SCAN+rVV10 of a halide of Tl or Pb is typically about 10% too narrow.", "With spin–orbit coupling a gap in r²SCAN+rVV10 is usually too narrow, so it needn't be nearer the real one than the gap without."], "values": {"formation_energy_eV_per_atom": -1.229, "energy_above_hull_meV_per_atom": 60, "cohesive_energy_eV_per_atom": 3.0, "band_gap_eV": 1.15, "gap_is_direct": true, "least_direct_gap_eV": 1.15, "density_g_per_cm3": 4.43, "volume_Å3_per_atom": 39.58, "magnetic_order": "none", "formation_energy_with_spin_orbit_eV_per_atom": -1.206, "band_gap_with_spin_orbit_eV": 0.94, "least_direct_gap_with_spin_orbit_eV": 0.94, "dimensions_of_bonding": 3, "is_polar": false, "nearest_neighbours_Å": {"Sn–Br": 2.87, "Cs–Br": 3.54, "Tl–Br": 3.89}, "neighbours": {"Cs": "9 Br (1 at 3.54, 4 at 3.81 and 4 at 4.10 Å)", "Tl": "12 Br (8 at 3.89 and 4 at 4.05 Å) [TlBr₁₂ cuboctahedron]", "Sn": "6 Br (4 at 2.87, 1 at 2.88 and 1 at 2.92 Å) [SnBr₆ octahedron, angles 85 to 95°]", "Br1": "2 Sn at 2.88 Å (180° apart) and 4 Tl at 4.05 Å", "Br2": "1 Sn at 2.92 Å and 5 Cs (1 at 3.54 and 4 at 4.10 Å)", "Br3": "2 Sn at 2.87 Å (170° apart), 2 Cs at 3.81 Å and 2 Tl at 3.89 Å"}, "lowest_mixture_of_other_formulas": [{"formula": "CsSn2Br5", "space_group": "I4/mcm", "share_of_atoms": 0.571, "formation_energy_eV_per_atom": -1.18, "structure_is_from": "the Materials Project"}, {"formula": "Cs4SnBr6", "space_group": "R-3c", "share_of_atoms": 0.262, "formation_energy_eV_per_atom": -1.741, "structure_is_by_analogy": true}, {"formula": "TlBr", "space_group": "Pm-3m", "share_of_atoms": 0.167, "formation_energy_eV_per_atom": -0.954, "structure_is_from": "the Materials Project"}], "energy_above_that_mixture_meV_per_atom": 60}, "structure": {"cell": {"a": 5.726, "c": 28.973}, "sites": [["Cs", "4e", 0, 0, 0.1776], ["Tl", "2a", 0, 0, 0], ["Sn", "4e", 0, 0, 0.4005], ["Br", "2b", 0, 0, 0.5], ["Br", "4e", 0, 0, 0.2998], ["Br", "8g", 0, 0.5, 0.0908]], "relaxed_in": "r²SCAN+rVV10", "before_relaxation": {"source": "a calculated one from the Alexandria database", "space_group": "I4/mmm", "cell": {"a": 5.855, "c": 29.653}, "sites": [["Cs", "4e", 0, 0, 0.1797], ["Tl", "2a", 0, 0, 0], ["Sn", "4e", 0, 0, 0.4006], ["Br", "2b", 0, 0, 0.5], ["Br", "4e", 0, 0, 0.3015], ["Br", "8g", 0, 0.5, 0.0933]]}}, "notes_on_the_results": {"notes": ["Through its 12 Br, Tl shares faces with 4 Tl and 8 Sn, and corners with 4 Tl. Through its 6 Br, Sn shares faces with 4 Tl, and corners with 5 Sn (Sn–Br–Sn 170 to 180°). That count leaves out Cs.", "No moments survive from a start with parallel spins.", "The band gap is direct, at the zone-boundary point k = (0.5, 0.5, 0). The valence bands are as high at the zone-boundary point k = (0.5, 0.5, 0.5), to within 0.01 eV. Here k is in the reciprocal axes of the conventional cell."], "on_the_method": {"known_error": "On compounds with a large volume per atom in our tests, it missed measured formation enthalpies by 0.06 eV per atom and volumes by 1.7% on average. Its competing phases and elements may have used any of our builds. Put on one zero, their energies agreed within 0.13 meV per atom in nine of ten, but about one magnetic run in fifty ended in another state."}}, "run_times": {"relaxation_and_ground_state": ["The learned potential PET-MAD, first guess at the structure, which DFT may not use (12 atoms): 12 s on 4 vCPUs (AMD EPYC).", "Our DFT code, r²SCAN+rVV10 single point, 2 runs (12 atoms, 25 k-points): 16 s and 22 s (spin-polarised) on 4 vCPUs (Intel Xeon).", "Our DFT code, r²SCAN+rVV10 relaxation (12 atoms, 25 k-points, 6 steps): 29 s on 4 vCPUs (Intel Xeon).", "Our DFT code, r²SCAN+rVV10 relaxation (12 atoms, 100 k-points, 4 steps): 10 s on 16 vCPUs (Intel Xeon).", "Our DFT code, r²SCAN+rVV10 single point with band energies (12 atoms, 25 k-points, bands at 26 k-points): 15 s on 16 vCPUs (Intel Xeon).", "Our DFT code, r²SCAN+rVV10 single point with band energies, 2 runs (12 atoms, 25 k-points): 22 s (bands at 8 k-points) and 24 s (bands at 7 k-points) on 4 vCPUs (Intel Xeon).", "Our DFT code, r²SCAN+rVV10+SOC single point with band energies, 2 runs (12 atoms, 25 k-points): 10 s (bands at 7 k-points) and 12 s (with a search for the band edges over many further k-points) on 16 vCPUs (Intel Xeon).", "Together these used 21 vCPU-minutes."]}}